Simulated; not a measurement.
{"formula": "MgZn3Se4", "space_group": "P-43m", "property": "a dopant's or impurity's charge states, levels and formation energy", "of": {"defect": "Ni on Mg's site"}, "series": ["Guests on Mg's site in MgZn3Se4 (P-43m)", "Ni on Mg's site in different crystals"], "results": {"r²SCAN": {"method": {"name": "r²SCAN supercell at one k-point, searched from several starting structures in PBEsol, corrected for its size, and set against HSE06's band edges, with the energies of the states that are stable or nearly so from a larger supercell of 96 atoms", "program": "VASP 6.6.1 for the supercells and the alignment of the band edges, and our DFT code for the host's permittivities, gap in HSE06 and competing phases, with our own scripts for the search, the relaxations and the size correction", "known_error": "As it's run here, against 45 measured levels of 3d metals on a site (19 in Si or Ge), this method was 0.21 eV off on average, or 17% of the gap (101% at worst), and mostly too high, where guessing mid-gap is 24% off. Any that it didn't find in the gap (8) count as at its edge. That missed our pass mark, since it often mistook the change from one guest to another. As it's run here, 30 levels of 3d metals were 0.19 eV from measured ones on average, or 22% of their mean depth, and mostly too high. Any that it didn't find in the gap (1) count as at its edge. The tests of the method as it's run here weren't blind: the calculation, and our rules for which values count, were refined after results on those cases had been seen, though nothing was fitted to them. With earlier builds and no larger supercell, a blind test passed our mark on 28 levels of Ti to Cu, nearly all in tetrahedral semiconductors, whose depths were 0.18 eV from measured ones on average (21% of the mean depth), though both in gaps of over 3.5 eV were 0.8 eV too high. Formation energies were checked only for 8 interstitial 3d metals in Si, and were 0.43 eV (16%) from measured ones on average, and mostly too low.", "formation_energies": "They are VASP's, all lowered by 0.07 eV, which is our DFT code's difference from it on single points at a charge of 0, each with its own elements. That is because VASP's PAW files here are lighter."}, "values": {"host_band_gap_in_HSE06_eV": 2.64, "stable_charges": [1, 0, -1], "transition_levels": [{"charges": "+1/0", "above_valence_band_eV": 0.49, "below_conduction_band_eV": 2.15}, {"charges": "0/-1", "above_valence_band_eV": 2.04, "below_conduction_band_eV": 0.6}], "formation_energy_with_fermi_level_at_valence_band_top_eV": {"+2": 0.66, "+1": -0.07, "0": 0.42, "-1": 2.46, "-2": 5.87}, "formation_energy_with_fermi_level_in_mid_gap_eV": 0.42, "growth_for_these_energies": {"favours_the_defect": "most", "chemical_potentials_from_elements_at_0_K_eV": {"Ni": -0.33, "Mg": -2.55}, "in_equilibrium_with": ["the phases into which the crystal would decompose, in its place", "solid NiSe from the Materials Project", "solid MgSe from the Materials Project"]}, "unpaired_electrons": {"+1": 3, "0": 2, "-1": 1}, "capture_of_a_carrier": {"charge_before": -1, "captures": "hole", "zero_phonon_line_eV": 2.04, "relaxation_energy_eV": 0.23, "mean_phonon_energy_meV": 21, "huang_rhys_factor": 11.0, "classical_barrier_to_nonradiative_capture_eV": 3.55, "emission_peak_if_radiative_eV": 1.81, "emission_width_at_300_K_eV": 0.26}}, "bader_charges": {"method": "Bader's partition of r²SCAN's density in our DFT code, on VASP's structures and spins, in units of e. They are usually much smaller than formal charges.", "by_the_cell's_charge": {"+1": {"guest": 0.73, "atom_that_it_replaces": 1.64, "nearest_neighbours": [{"element": "Se", "count": 4, "mean_charge": -0.72, "in_the_perfect_crystal": -1.04}]}, "0": {"guest": 0.73, "atom_that_it_replaces": 1.64, "nearest_neighbours": [{"element": "Se", "count": 4, "mean_charge": -0.81, "in_the_perfect_crystal": -1.04}]}, "−1": {"guest": 0.45, "atom_that_it_replaces": 1.64, "nearest_neighbours": [{"element": "Se", "count": 4, "mean_charge": -0.83, "in_the_perfect_crystal": -1.04}]}}}, "second_code": {"method": "Our DFT code repeated the stable states in r²SCAN as single points on VASP's structures and spins, with its own PAW files and its own energies of the elements. It then searched each for a lower electronic state, with the spin free and the atoms held. The structures, the band edges, any change in a larger supercell and any hydrogen-like estimate are taken from the first calculation, so those aren't checked.", "levels_above_valence_band": {"(+1/0)": {"VASP_eV": 0.49, "dft_eV": 0.47, "difference_as_percent_of_the_gap": -0.7}, "(0/−1)": {"VASP_eV": 2.04, "dft_eV": 2.07, "difference_as_percent_of_the_gap": 1.1}}, "formation_energy_from_the_elements_in_mid_gap": {"VASP_eV": 2.71, "dft_eV": 2.64, "difference_as_percent": -2.4}, "search_by_charge": {"+1": "It found no state more than 0.05 eV lower.", "0": "It found no state more than 0.05 eV lower.", "−1": "It found no state more than 0.05 eV lower."}}}, "HSE06": {"method": {"name": "HSE06 supercell at one k-point, with the atoms relaxed from where r²SCAN left them after a search in PBEsol, and corrected for its size, with r²SCAN's changes of energy in a larger supercell of 96 atoms", "program": "Our DFT code, after the semilocal runs in VASP 6.6.1, with our own scripts for the search, the relaxations and the size correction", "known_error": "As it's run here, against 45 measured levels of 3d metals on a site (19 in Si or Ge), this method was 0.18 eV off on average, or 16% of the gap (101% at worst), where guessing mid-gap is 24% off. Any that it didn't find in the gap (7) count as at its edge. That missed our pass mark, since it often mistook the change from one guest to another. As it's run here, 30 levels of 3d metals were 0.18 eV from measured ones on average, or 21% of their mean depth. Any that it didn't find in the gap (5) count as at its edge. The tests of the method as it's run here weren't blind: the calculation, and our rules for which values count, were refined after results on those cases had been seen, though nothing was fitted to them."}, "values": {"host_band_gap_eV": 2.64, "stable_charges": [0, -1], "transition_levels": [{"charges": "0/-1", "above_valence_band_eV": 2.0, "below_conduction_band_eV": 0.64}], "capture_of_a_carrier": {"charge_before": -1, "captures": "hole", "zero_phonon_line_eV": 2.0, "relaxation_energy_eV": 0.24, "mean_phonon_energy_meV": 22, "huang_rhys_factor": 11.0, "classical_barrier_to_nonradiative_capture_eV": 3.23, "emission_peak_if_radiative_eV": 1.76, "emission_width_at_300_K_eV": 0.27}}}, "DD-RSH-CAM": {"method": {"name": "DD-RSH-CAM supercell at one k-point, with the atoms relaxed from where r²SCAN left them after a search in PBEsol, and also from where the other hybrid did, and corrected for its size, with r²SCAN's changes of energy in a larger supercell of 96 atoms", "program": "Our DFT code, after the semilocal runs in VASP 6.6.1, with our own scripts for the search, the relaxations and the size correction", "known_error": "As it's run here, against 42 measured levels of 3d metals on a site (19 in Si or Ge), this method was 0.23 eV off on average, or 19% of the gap (89% at worst), where guessing mid-gap is 24% off. Any that it didn't find in the gap (7) count as at its edge. That missed our pass mark, since it often mistook the change from one guest to another. It gave no value for 3 more. As it's run here, 27 levels of 3d metals were 0.44 eV from measured ones on average, or 51% of their mean depth. We count that as a miss. Any that it didn't find in the gap (7) count as at its edge. It gave no value for 3 more, which may be the harder ones. The tests of the method as it's run here weren't blind: the calculation, and our rules for which values count, were refined after results on those cases had been seen, though nothing was fitted to them."}, "values": {"host_band_gap_eV": 3.37, "stable_charges": [0], "transition_levels": []}}}, "agreement": "The functionals r²SCAN, HSE06 and DD-RSH-CAM disagree on whether this defect can turn positive (a donor level) or negative (an acceptor level): in r²SCAN it is stable at a charge of +1, 0 and −1; in HSE06 at 0 and −1; in DD-RSH-CAM at 0. A level counts here however deep it is, and needn't dope the crystal. The one level that can be compared is (0/−1): r²SCAN and HSE06 put it 77% and 76% of the way up their gaps, and differ by 1% of the gap. These results aren't independent: the hybrids start from r²SCAN's structures and spins, or from each other's, and try no other charge, and r²SCAN takes HSE06's band edges.", "formation_energy_from_the_elements_in_mid_gap": {"about": "The guest comes from its element at 0 K, and any atom that it replaces returns to its own, so no compound limits their chemical potentials. The Fermi level is in the middle of HSE06's gap, and each method has its own lowest charge there. The elements have r²SCAN's structures and magnetic orders in each method, but for weak moments and moves worth under 0.05 eV, and any change that r²SCAN found in a larger supercell is added in each. Unless it's noted otherwise, the r²SCAN and rev-vdW-DF2 values are VASP's, shifted by our DFT code's difference from it on single points in r²SCAN. The HSE06 value comes from the same code and supercells as its levels, with no dispersion forces. The rev-vdW-DF2 value comes from single points in VASP on r²SCAN's structures and spins, at each charge within 0.5 eV of the lowest in r²SCAN. HSE06's and rev-vdW-DF2's formation energies haven't been checked against measurements. HSE06's value rests on elemental Ni, and a hybrid is poorly suited to a magnetic metal.", "r²SCAN": {"program": "VASP, shifted towards our DFT code", "charge": 0, "energy_eV": 2.64}, "HSE06": {"program": "our DFT code", "charge": 0, "energy_eV": 1.8, "by_charge_with_fermi_level_at_valence_band_top_eV": {"0": 1.8, "−1": 3.81}}, "rev-vdW-DF2": {"program": "VASP, shifted towards our DFT code", "charge": 0, "energy_eV": 2.9}, "agreement": {"on_the_sign": "they agree", "spread_eV": 1.1, "spread_as_percent_of_the_mean_size": 45}}, "explaining_quantities": {"about": "These are for the first supercell, and the charges that came out stable, except those whose energy is only an estimate. Each functional relaxes from the last one's structure, and stops once it's predicted to gain under 8 meV more (16 in r²SCAN, after its first step), so distances may be a few hundredths of an Å off its own minimum, or still the last one's. One k-point can split bonds that should be equal, by as much as 6% for a soft centre in a narrow gap, and so a splitting of that size doesn't show a real distortion. A guest's move off its site may be false too. Orbitals are Kohn–Sham ones at the supercell's one k-point, which misses the band edges, and count from that functional's own valence-band top with no correction for the cell's charge, so they aren't transition levels. The nearest atoms needn't all be bonded.", "host_band_edges_on_r²SCAN's_structure_with_the_mean_potentials_aligned": {"r²SCAN": {"valence_band_top_eV": 0.0, "conduction_band_bottom_eV": 2.12}, "HSE06": {"valence_band_top_eV": -0.35, "conduction_band_bottom_eV": 2.29}}, "host_static_permittivity_in_r²SCAN_principal_values": [8.8, 8.8, 8.8], "r²SCAN": {"moments_and_shares": "within VASP's atomic spheres", "nearest_atoms_of_the_replaced_atom_Å": {"Se": [2.54, 2.54, 2.54, 2.54]}, "by_charge": {"+1": {"nearest_atoms_Å": {"Se": [2.38, 2.38, 2.38, 2.39]}, "guest_off_its_site_Å": 0.01, "largest_move_of_a_host_atom_Å": 0.17, "the_cell's_moment_μB": 3, "moment_on_the_guest_μB": 1.5, "highest_filled_orbital": {"eV": -0.39, "percent_on_the_guest": 6}, "lowest_empty_orbital": {"eV": 0.39, "percent_on_the_guest": 62}}, "0": {"nearest_atoms_Å": {"Se": [2.41, 2.41, 2.44, 2.44]}, "guest_off_its_site_Å": 0.14, "largest_move_of_a_host_atom_Å": 0.18, "the_cell's_moment_μB": 2, "moment_on_the_guest_μB": 1.45, "highest_filled_orbital": {"eV": 0.04, "percent_on_the_guest": 45}, "lowest_empty_orbital": {"eV": 1.26, "percent_on_the_guest": 81}}, "-1": {"nearest_atoms_Å": {"Se": [2.4, 2.4, 2.4, 2.4]}, "guest_off_its_site_Å": 0.02, "largest_move_of_a_host_atom_Å": 0.16, "the_cell's_moment_μB": 1, "moment_on_the_guest_μB": 0.9, "highest_filled_orbital": {"eV": 1.73, "percent_on_the_guest": 84}, "lowest_empty_orbital": {"eV": 2.67, "percent_on_the_guest": 87}}}}, "HSE06": {"moments_and_shares": "Hirshfeld's and Voronoi's, in our DFT code", "nearest_atoms_of_the_replaced_atom_Å": {"Se": [2.54, 2.54, 2.54, 2.54]}, "by_charge": {"0": {"nearest_atoms_Å": {"Se": [2.42, 2.43, 2.45, 2.45]}, "guest_off_its_site_Å": 0.13, "largest_move_of_a_host_atom_Å": 0.17, "the_cell's_moment_μB": 2, "moment_on_the_guest_μB": 1.65, "highest_filled_orbital": {"eV": -0.3, "percent_on_the_guest": 10}, "lowest_empty_orbital": {"eV": 2.42, "percent_on_the_guest": 75}}, "-1": {"nearest_atoms_Å": {"Se": [2.42, 2.43, 2.43, 2.43]}, "guest_off_its_site_Å": 0.02, "largest_move_of_a_host_atom_Å": 0.13, "the_cell's_moment_μB": 1, "moment_on_the_guest_μB": 0.95, "highest_filled_orbital": {"eV": 1.15, "percent_on_the_guest": 66}, "lowest_empty_orbital": {"eV": 4.24, "percent_on_the_guest": 0}}}}, "DD-RSH-CAM": {"moments_and_shares": "Hirshfeld's and Voronoi's, in our DFT code", "nearest_atoms_of_the_replaced_atom_Å": {"Se": [2.53, 2.53, 2.53, 2.53]}, "by_charge": {"0": {"nearest_atoms_Å": {"Se": [2.47, 2.47, 2.48, 2.48]}, "guest_off_its_site_Å": 0.09, "largest_move_of_a_host_atom_Å": 0.1, "the_cell's_moment_μB": 2, "moment_on_the_guest_μB": 1.88, "highest_filled_orbital": {"eV": -0.39, "percent_on_the_guest": 2}, "lowest_empty_orbital": {"eV": 4.74, "percent_on_the_guest": 29}}}}}, "structure": {"host": {"relaxed_in": "r²SCAN", "relaxed_by": "our DFT code", "cell": {"a": 5.738}, "sites": [["Mg", "1a", 0, 0, 0], ["Zn", "3c", 0, 0.5, 0.5], ["Se", "4e", 0.2562, 0.2562, 0.2562]], "starting_structure": "an ordered model of a disordered alloy, made by putting other elements into a structure from the Materials Project or the Crystallography Open Database and relaxing it with the learned potential PET-OMat"}, "defect_in_r²SCAN": {"supercell_vectors_Å": [[-5.738, -5.738, 5.738], [-5.738, 5.738, 5.738], [-5.738, 0.0, -11.475]], "the_16_nearest_atoms_from_the_guest_by_charge_Å": {"+1": [["Se", 1.38, 1.38, 1.37], ["Se", -1.37, 1.38, -1.37], ["Se", 1.38, -1.38, -1.38], ["Se", -1.38, -1.38, 1.37], ["Zn", -2.84, 0.03, 2.85], ["Zn", -2.85, -2.85, -0.05], ["Zn", 0.05, -2.85, 2.85], ["Zn", -0.04, 2.85, 2.86], ["Zn", -0.04, -2.85, -2.86], ["Zn", 2.85, -2.85, 0.04], ["Zn", -2.85, 2.85, 0.04], ["Zn", -2.86, -0.04, -2.86], ["Zn", 0.05, 2.84, -2.87], ["Zn", 2.87, -0.04, 2.85], ["Zn", 2.85, 0.03, -2.86], ["Zn", 2.86, 2.86, -0.04]], "0": [["Se", 1.46, -1.24, -1.46], ["Se", -1.47, -1.22, 1.46], ["Se", 1.36, 1.49, 1.38], ["Se", -1.38, 1.49, -1.35], ["Zn", -0.01, -2.68, -2.84], ["Zn", 2.85, -2.68, 0.02], ["Zn", -0.01, -2.68, 2.86], ["Zn", -2.87, -2.68, 0.01], ["Zn", 2.82, 0.12, 2.84], ["Zn", -2.85, 0.12, -2.82], ["Zn", -0.01, 2.93, -2.82], ["Zn", 2.81, 2.96, 0.0], ["Zn", -0.02, 2.94, 2.84], ["Zn", 2.89, 0.16, -2.89], ["Zn", -2.84, 2.96, 0.02], ["Zn", -2.91, 0.16, 2.91]], "-1": [["Se", 1.41, -1.34, -1.4], ["Se", -1.41, -1.33, 1.42], ["Se", -1.41, 1.36, -1.39], ["Se", 1.39, 1.36, 1.42], ["Zn", -0.02, 2.79, -2.81], ["Zn", 2.8, 2.8, 0.03], ["Zn", 0.02, -2.79, -2.81], ["Zn", -2.83, -2.77, 0.04], ["Zn", 2.82, -2.79, -0.03], ["Zn", -2.82, 2.8, -0.01], ["Zn", -0.04, -2.8, 2.83], ["Zn", 0.01, 2.81, 2.82], ["Zn", 2.83, 0.03, 2.86], ["Zn", -2.85, 0.03, -2.84], ["Zn", 2.85, -0.01, -2.85], ["Zn", -2.87, -0.02, 2.86]]}}}, "notes": {"on all the methods": ["Charges from +4 to −2 were calculated, in a supercell of 48 atoms whose images lie 9.9 Å apart. There, at one mean-value k-point, away from Γ, VASP relaxed 43 defect structures with PBEsol, and then, with r²SCAN, the best at each charge that the defect held. A relaxation stops, often at its first step in the second functional, once it is predicted to gain under 4 meV more in the first or 8 meV in the second (16 after its first step), and that gain is counted. One that runs out of steps may have up to 50 meV left. The size correction (after Kumagai and Oba) uses a static permittivity of 8.8. Of the structures in PBEsol, 12 began from random distortions, at charges of +1, 0 and −1. Where PBEsol left other forms near the best there, the lowest few were relaxed in r²SCAN too. That stage found no clearly lower state that is counted.", "An electron that might trap itself beside it wasn't sought.", "Only the nearest neighbours are listed, so longer bonds may be left out.", "Every value leaves out spin–orbit coupling, which in r²SCAN narrows the host's gap by 0.12 eV (6%).", "The host was relaxed with its symmetry kept. On a coarser k-mesh that both codes took, VASP's gap with the supercell's PAW files differs from our DFT code's in HSE06 by −0.017 eV (−0.7%), and in DD-RSH-CAM by −0.040 eV (−1.2%).", "DD-RSH-CAM's share of exact exchange comes from the electronic permittivity in r²SCAN, and wasn't made self-consistent. Fitted to the screening in the random-phase approximation on r²SCAN's bands, its inverse range is 1.21 Å⁻¹.", "The search can still miss a lower structure. In 91 settled defects of a random sample, twelve further random starting structures at each charge that they held lowered the least energy at some Fermi level by over 0.1 eV in 11, in r²SCAN's first supercell. The median of those falls was 0.4 eV (17% of the gap), and the largest 1.9 eV. Counting unstable charges too, 27 of 424 states fell by over 0.1 eV. This record's values include no such further random structures.", "To scale any error here, 0.1 eV is 3.8% of this crystal's gap in HSE06. The tests and other runs of ours that the methods' notes cite mostly used earlier builds of the programs."], "on r²SCAN": ["Aligned by the mean electrostatic potential, HSE06's valence-band top lies 0.35 eV below r²SCAN's, and its conduction-band bottom 0.17 eV above r²SCAN's, whose gap is 2.12 eV with the supercell's settings. Unless it is said below, a deep level stays put while those edges move, so its depth changes by that edge's shift.", "With r²SCAN, VASP also relaxed the states that are stable or nearly so in a larger supercell, of 96 atoms whose images lie 14.1 Å apart, and corrected them likewise. That changed their energies by −0.09 eV at +1, +0.02 eV at 0 and −0.02 eV at −1. The results include those changes, while the structures and the relaxation that follows a capture are the first cell's. Any other charge takes the change of the nearest one that was repeated. Counting from the valence-band top, the first cell alone gave (+1/0) at 0.37 eV; (0/−1) at 2.08 eV. A still larger cell might move (+1/0) by up to as much again, either way.", "At a charge of 0, with two unpaired electrons and 82% of the atoms' spin on one Ni, it has 4 Se at 2.41 to 2.44 Å, where Mg had 4 Se at 2.55 Å. At a charge of −1, with one unpaired electron and 92% of the atoms' spin on one Ni, it has 4 Se at 2.40 Å, where Mg had 4 Se at 2.55 Å. At a charge of +1, with three unpaired electrons and 61% of the atoms' spin on one Ni, it has 4 Se at 2.38 Å, where Mg had 4 Se at 2.55 Å.", "These energies put the crystal 14 meV per atom above its competing phases of other formulas, which is within the functional's error, so it is taken as level with them, which narrows the chemical potentials' range or fixes them.", "At a charge of −1 the defect can capture a hole from the valence-band top, which frees 2.04 eV. The atoms then move, by 2.3 amu^½ Å in mass-weighted distance, and give 0.23 eV to phonons, so the emission peaks at 1.81 eV. Of that relaxation, 0.11 eV is the correction for the cell's size, mostly for the ions' polarisation beyond it. The motion and its forces are only those within the cell. By the forces that set off that motion, the phonons' mean energy is 21 meV, and so the Huang–Rhys factor is 11. That makes the band 0.16 eV wide at half its height in the cold, and 0.26 eV at 300 K. The two states' parabolas cross 3.6 eV up, which is the classical barrier to capture without light. Any error in HSE06's gap passes into these energies. Stiff modes rule the phonons' mean energy, so the Huang–Rhys factor is a lower bound. This isn't the light of a transition within Ni's own d or f shells, which wasn't calculated. In our tests of an earlier version of this method in GaN, emission peaks were 0.15 to 0.9 eV too low, or 4 to 26% of its gap.", "Where Ni has a partly filled d or f shell, its levels are less sure, since r²SCAN misplaces such a shell.", "These numbers aren't settled, and are only for information. With the Fermi level at the valence-band top, the formation energy came out at 1.64 eV at a charge of +3.", "With the Fermi level at the valence-band top, the formation energy is 2.06 eV at a charge of +4. By these runs that charge is never stable, and in a larger cell the defect may not keep it.", "With the Fermi level less than 0.07 eV above the valence-band top, or less than 0.18 eV below the conduction-band bottom, its energy is below zero, so it would form until it had pushed the Fermi level back.", "At a charge of +2, where it isn't stable, the last carriers may be the band's own, which only so small a cell holds near the defect. HSE06 often makes so wide a gap too narrow, by a few tenths of an eV or, in the widest, by over 2 eV, so levels may lie further from one edge or both than is given, and one just inside the true gap may be missed. The edges' error also passes into the formation energies of charged states, and of those with a shallow or localised carrier.", "The chemical potentials rest on energies at 0 K in r²SCAN, by our DFT code, of the elements, the host and any competing phases, each relaxed within its symmetry and searched for lower magnetic states in small cells. Those phases were picked from lists of known and predicted crystals by earlier calculations and learned potentials' estimates, so one may have been missed. Unmeasured cells that seem to be only the host with a little of the guest weren't counted.", "The formation energy depends only on the difference between the two chemical potentials, and other pairs may give the same."], "on HSE06": ["Our DFT code then relaxed the perfect cell and eight of the defect's structures in HSE06, on the same lattice. The perfect cell's atoms hardly moved. The valence-band top and the gap of 2.64 eV are HSE06's by our DFT code for the crystal's own cell, whose atoms were relaxed likewise, but on a k-mesh and with its symmetry kept. That hardly changed the gap.", "At each structure's end our DFT code searched for a lower electronic state, with the net spin free. The atoms were held in that search, so it can miss a state that is lower only once they have moved. At a charge of +4 it found a state 0.18 eV lower, with a net moment of 0.0 μB, which isn't counted, since a carrier is in a band or a wide orbital there, which gains too much by exchange with itself in so small a cell.", "With r²SCAN, VASP also relaxed the states that are stable or nearly so in a larger supercell, of 96 atoms whose images lie 14.1 Å apart, and corrected them likewise. That changed their energies by −0.09 eV at +1, +0.02 eV at 0 and −0.02 eV at −1. HSE06 wasn't run in that cell, and its energies at those charges are given the same changes. A still larger cell might move a level by up to as much again, either way. Any other charge takes the change of the nearest one that was repeated.", "As the Fermi level rises through the gap, the defect's charge goes from 0 to −1. (0/−1) lies 2.00 eV above the valence-band top and 0.64 eV below the conduction-band bottom. No positive state was found to be stable in the gap (though the crossing (+1/0) lies only 0.05 eV inside the valence band).", "Counting from the valence-band top, the study from r²SCAN's energies, in the same gap, has (+1/0) at 0.49 eV; (0/−1) at 2.04 eV.", "At a charge of 0, with two unpaired electrons and 82% of the atoms' spin on one Ni, it has 4 Se at 2.44 Å, where Mg had 4 Se at 2.55 Å. At a charge of −1, with one unpaired electron and 93% of the atoms' spin on one Ni, it has 4 Se at 2.43 Å, where Mg had 4 Se at 2.55 Å.", "In HSE06 some of the charge is in a band at a charge of +3 and +2, so those are left out.", "The defect's own relaxation in HSE06 gained 0.07 eV at +4, 0.01 eV at +1, 0.01 eV at 0, 0.02 eV at −1 and 0.01 eV at −2.", "At a charge of −1 the defect can capture a hole from the valence-band top, which frees 2.00 eV. The atoms then move, by 2.2 amu^½ Å in mass-weighted distance, and give 0.24 eV to phonons, so the emission peaks at 1.76 eV. Of that relaxation, 0.11 eV is the correction for the cell's size, mostly for the ions' polarisation beyond it. The motion and its forces are only those within the cell. By the forces that set off that motion, the phonons' mean energy is 22 meV, and so the Huang–Rhys factor is 11. That makes the band 0.17 eV wide at half its height in the cold, and 0.27 eV at 300 K. The two states' parabolas cross 3.2 eV up, which is the classical barrier to capture without light. Any error in HSE06's gap passes into these energies. Stiff modes rule the phonons' mean energy, so the Huang–Rhys factor is a lower bound. This isn't the light of a transition within Ni's own d or f shells, which wasn't calculated. This hybrid's light, as it's calculated here, wasn't checked against measurement.", "Where Ni has a partly filled d or f shell, its levels are less sure, since its starting structures and spins come from semilocal functionals, and a hybrid too can misplace such a shell.", "HSE06 often makes so wide a gap too narrow, by a few tenths of an eV or, in the widest, by over 2 eV, so levels may lie further from one edge or both than is given, and one just inside the true gap may be missed."], "on DD-RSH-CAM": ["Our DFT code then relaxed the perfect cell and nine of the defect's structures in DD-RSH-CAM, on the same lattice. The perfect cell's atoms moved by up to 0.02 Å, which gained 0.03 eV, and the defect's structures were given the same moves beforehand. The valence-band top and the gap of 3.37 eV are DD-RSH-CAM's by our DFT code for the crystal's own cell, whose atoms were relaxed likewise, but on a k-mesh and with its symmetry kept. That widened the gap by 0.01 eV. DD-RSH-CAM's share of exact exchange falls from 100% at short range to 17% at long range, which is the inverse of the crystal's electronic permittivity, and is half way between at 0.4 Å.", "At each structure's end our DFT code searched for a lower electronic state, with the net spin free. The atoms were held in that search, so it can miss a state that is lower only once they have moved. At a charge of −2 it found a state 0.98 eV lower, with a net moment of 0.0 μB, which isn't counted, since a carrier is in a band or a wide orbital there, which gains too much by exchange with itself in so small a cell.", "At a charge of +1 the defect was also relaxed from the structure and spin that it has in HSE06, which gave no clearly lower state that it holds tightly.", "With r²SCAN, VASP also relaxed the states that are stable or nearly so in a larger supercell, of 96 atoms whose images lie 14.1 Å apart, and corrected them likewise. That changed their energies by −0.09 eV at +1, +0.02 eV at 0 and −0.02 eV at −1. DD-RSH-CAM wasn't run in that cell, and its energies at those charges are given the same changes. A still larger cell might move a level by up to as much again, either way. Any other charge takes the change of the nearest one that was repeated.", "The defect is neutral at every Fermi level, with no level found in the gap. No positive state was found to be stable in the gap (though the crossing (+1/0) lies only 0.10 eV inside the valence band). No negative state was found to be stable in the gap (though the crossing (0/−1) lies only 0.19 eV inside the conduction band).", "Counting from the valence-band top, the study from r²SCAN's energies, in HSE06's gap of 2.6 eV, has (+1/0) at 0.49 eV; (0/−1) at 2.04 eV. That puts (+1/0) 2.15 eV and (0/−1) 0.60 eV below HSE06's conduction-band bottom.", "At a charge of 0, with two unpaired electrons and 94% of the atoms' spin on one Ni, it has 4 Se at 2.47 Å, where Mg had 4 Se at 2.53 Å.", "In DD-RSH-CAM some of the charge is in a band at a charge of +4, +3 and +2, so those are left out.", "The defect's own relaxation in DD-RSH-CAM gained 0.22 eV at +1, 0.09 eV at 0, 0.08 eV at −1 and 0.02 eV at −2.", "Where Ni has a partly filled d or f shell, its levels are less sure, since its starting structures and spins come from semilocal functionals, and a hybrid too can misplace such a shell."]}, "run_times": ["HSE06 single point, with a search for lower states, in our DFT code, 2 runs (48 atoms): 452 to 961 s each on 8 vCPUs (AMD EPYC, Intel Xeon).", "HSE06 relaxation, with a search for lower states, in our DFT code, 9 runs (48 atoms): 89 to 4,103 s each on 8 vCPUs (AMD EPYC, Intel Xeon).", "HSE06 band edges of the host in our DFT code, 2 runs (8 atoms): 18 to 49 s each on 16 vCPUs (Intel Xeon).", "HSE06 relaxation of the host's own cell in our DFT code (8 atoms): 14 s on 8 vCPUs (AMD EPYC).", "DD-RSH-CAM single point, with a search for lower states, in our DFT code (48 atoms): 459 s on 8 vCPUs (Intel Xeon).", "DD-RSH-CAM relaxation, with a search for lower states, in our DFT code, 10 runs (48 atoms): 588 to 7,199 s each on 8 vCPUs (AMD EPYC, Intel Xeon).", "DD-RSH-CAM band edges of the host in our DFT code, 2 runs (8 atoms): 22 to 24 s each on 16 vCPUs (Intel Xeon).", "DD-RSH-CAM relaxation of the host's own cell in our DFT code (8 atoms): 32 s on 8 vCPUs (Intel Xeon).", "HSE06 single point of a reference in our DFT code, 2 runs (1 to 2 atoms): 19 to 94 s each on 8 vCPUs (AMD EPYC).", "r²SCAN single point, with a search for lower states, in our DFT code, 4 runs (48 atoms): 59 to 189 s each on 8 vCPUs (AMD EPYC, Intel Xeon).", "r²SCAN single point of a reference in our DFT code, 2 runs (1 to 2 atoms): 4 to 9 s each on 8 vCPUs (AMD EPYC, Intel Xeon)."]}